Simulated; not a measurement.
{"property": "hyperfine couplings of a paramagnetic defect, as ESR and ENDOR would see them", "host": "zinc-blende GaP", "formula": "GaP", "defect": "Ag on a site of Ga", "symbol": "Ag_Ga", "charge": 0, "spin_S": "1", "method": "Every coupling is calculated by DFT, and not measured, in the plane-wave PAW program VASP 6.6.1 (a patched build), with the tensors as in Szász, Hornos, Marsman and Gali (Phys. Rev. B 88, 075202). Each is under its method's name: the screened hybrid HSE06; DD-PBE0, an unscreened hybrid with a share of 1/ε∞ = 0.107 of exact exchange (with ε∞ from r²SCAN in our DFT code); the meta-GGA r²SCAN; or the GGA PBEsol. With less exact exchange a trapped carrier tends to spread further. The cell has 216 sites, on r²SCAN's lattice from our DFT code, with one mean-value k-point, a cutoff of 400 eV and the PAW files Ag_sv_GW, Ga_GW and P_GW. The starting structure and the spin came from an earlier search over sites, shapes and spins, in r²SCAN and HSE06 in our DFT code. HSE06 relaxed it at that spin, aiming at forces under 0.05 eV/Å. Each method was then made self-consistent at that one structure and spin, from HSE06's orbitals. To show the one k-point's error, which is probably smaller in the hybrids, PBEsol was also run on a 2×2×2 Monkhorst–Pack mesh. The contact term includes VASP's perturbative term for the core's polarisation at Ag, which VASP finds with a GGA's potential in every method. It leaves out the frozen core's polarisation at Ga and P. No quadrupole coupling is given for Ga, as the field gradient there depends too much on the PAW file or on spin–orbit coupling. No zero-field splitting is given, since this method can't give one for spins on heavier atoms or on separate anions. The calculation is scalar-relativistic, with no spin–orbit coupling, and so has no g shift and no orbital term. It has no vibrations either. Nuclear spins, moments and abundances are from EasySpin's table, after Stone (IAEA INDC(NDS)-0658 and 0650).", "lab_check": "For transition-metal guests' own nuclei, the method missed its check against 28 measured couplings: HSE06's median error in a coupling's size was 39%, with 8 within 30%. DD-PBE0's was 39%, r²SCAN's 51% and PBEsol's 48%. Even the 16 d³ and d⁵ ions of V to Fe, which have little orbital moment, were all too small in size in HSE06, by 30 to 57%. The 5 d⁷ and d⁸ ions of Co, Ni and Cu, whose orbital term is left out, were all too large, by 15 to 216%. For nuclei other than transition-metal guests' own, the method passed its check against 73 measured couplings of 45 centres: HSE06's median error in a coupling's size was 7%, with 65 within 30%. DD-PBE0's was 7%, r²SCAN's 10% and PBEsol's 19%. HSE06's median error in 16 measured quadrupole couplings' sizes was 8%, and 58 of 71 centres had the point group of their source's model. Signs weren't checked, and many of the measured values were read from abstracts or from others' tables. Another 8 measured centres have no finished calculation.", "known_error": "In tests in HSE06 on a few centres, the largest coupling of the atom with the most spin changed by up to 7% in a cell twice as large (5 centres, in SiC, AlN, Si₃N₄ and HfO₂), by up to 3% with a higher cutoff and finer grids (9 centres), and by under 1% when relaxed further (10). In the first two of those tests, weaker couplings changed by up to 11% and 6%. All of those were at the Γ point. For five more centres in smaller cells of InGaZnO₄, In₂O₃ and ZnO, three of them at a mean-value point, the higher cutoff and finer grids changed none by over 4%. In narrower gaps the spin reaches further, and the errors are larger: for Se⁺ in Si, in PBEsol, 512 sites on a mesh changed the nearest Si's coupling by about 20%, and a weaker one by over a factor of two. Each PAW file was tested on a few small radicals or free ions, against all-electron X2C in PySCF in the same functional, with the coupling's operator by our own code. Each isotope below has VASP's error in a for the worst test with s-like spin, and for the worst with pure p or d spin, whose a comes from polarisation alone, where there was such a test. Those errors are percentages of the all-electron HSE06 value, and a positive one lies on the side away from zero. With p or d spin, much of r²SCAN's and PBEsol's difference from HSE06 in a is this error in the core's treatment, so b and the atoms' spins compare the functionals more fairly. The field gradients weren't tested in that way. Quadrupole couplings of B, Zn, Ga, Ge and In may be somewhat off. Searching 47 defects again, with three times the random moves, found a state that was over 0.1 eV lower at 5 of their 154 stable charges (3%), all in oxides.", "definitions": "Couplings are for H = S·A·I, with the state's whole spin S, and include the sign of the isotope's magnetic moment. The isotropic part a is the contact term. The axial part b is half of the dipolar principal value of largest size, so an axial tensor has a + 2b along its axis and a − b across it. At g = 2, 28.0 MHz splits a line by 1 mT. Vzz is the electric field gradient's principal value of largest size, and η is |Vxx − Vyy|/|Vzz|. In the methods other than HSE06, b and Vzz are from the principal values whose axes lie nearest to HSE06's. An atom's spin is the net spin, in electrons, of all the space that is nearer to it than to any other atom, so a vacancy's is shared among its neighbours. The parts by angular momentum are those within its PAW sphere, which misses much of a diffuse orbital and can take in some of a neighbour's. Places are in Å from the defect's middle. They and the axes are in the Cartesian frame of the primitive cell below. A small v is a vacancy.", "notes": ["Another state, with S = 0, was relaxed too, and in HSE06 lies 0.07 eV above this one, which is too close to tell which is the ground state.", "Spin lies in the d shell of Ag. Except in high-spin d⁵ and octahedral d³, the missing orbital term can change its couplings by up to a factor of three, or even their sign."], "structure_in_HSE06": {"in_words": "One Ag lies on a 4-fold site of Ga, with 4 P at 2.41 to 2.46 Å.", "atoms_as_element_x_y_z_spin": ["Ag 0.00 0.00 0.00 0.27", "P -1.39 1.40 -1.39 0.03", "P -1.33 -1.46 1.46 0.33", "P 1.46 -1.46 -1.33 0.33", "P 1.46 1.34 1.46 0.33"]}, "spin_on_all_atoms_by_element": {"HSE06": {"Ag": 0.27, "Ga": 0.14, "P": 1.58}, "DD-PBE0": {"Ag": 0.26, "Ga": 0.17, "P": 1.57}, "r²SCAN": {"Ag": 0.26, "Ga": 0.14, "P": 1.59}, "PBEsol": {"Ag": 0.23, "Ga": 0.22, "P": 1.54}, "PBEsol on the mesh": {"Ag": 0.23, "Ga": 0.23, "P": 1.54}}, "isotopes": {"¹⁰⁷Ag": {"I": "1/2", "γ/2π_MHz/T": -1.731, "natural_abundance_percent": 51.839, "tests_on_radicals": {"with pure d spin": {"all_electron_a_in_HSE06_MHz": 108, "VASP's_error_percent": {"HSE06": 2}}, "with s-like spin": {"all_electron_a_in_HSE06_MHz": -1759, "VASP's_error_percent": {"HSE06": 1, "r²SCAN": 1, "PBEsol": 0}}, "VASP's_error_in_b_in_HSE06_percent": 1}}, "³¹P": {"I": "1/2", "γ/2π_MHz/T": 17.251, "natural_abundance_percent": 100.0, "tests_on_radicals": {"with s-like spin": {"all_electron_a_in_HSE06_MHz": 1159, "VASP's_error_percent": {"HSE06": 2, "r²SCAN": -4, "PBEsol": 3}}, "with pure p spin": {"all_electron_a_in_HSE06_MHz": 131, "VASP's_error_percent": {"HSE06": 14, "r²SCAN": -21, "PBEsol": 31}}, "VASP's_error_in_b_in_HSE06_percent": -1}}, "⁶⁹Ga": {"I": "3/2", "γ/2π_MHz/T": 10.248, "Q_barn": 0.171, "natural_abundance_percent": 60.108, "tests_on_radicals": {"with s-like spin": {"all_electron_a_in_HSE06_MHz": 1783, "VASP's_error_percent": {"HSE06": 1, "r²SCAN": -4, "PBEsol": 1}}, "with pure p spin": {"all_electron_a_in_HSE06_MHz": -310, "VASP's_error_percent": {"HSE06": 6, "r²SCAN": 39, "PBEsol": 2}}, "VASP's_error_in_b_in_HSE06_percent": 3}}}, "about_the_shells": "No symmetry was imposed on the runs. The approximate point group has those of the crystal's operations that keep the nearby atoms within 0.07 Å (0.2 Å in a flexible network, if its bonds match), and the main spins and their couplings within 15%, in HSE06 or on a mesh if one was run. Spins and tensors are averaged over it, since the supercell and its k-point often have less symmetry than the defect. Where they split like nuclei by more than that, the group found is too low. A shell is the nuclei of one element that lie about as far from the defect's middle and whose principal values match within about 5% of the largest, by symmetry or by chance. Its values are their mean, and its place, neighbours and axis are those of one of them. Only the defect's own atoms, those with the most spin and the most strongly coupled are given, and none that lies nearly as close to the defect's image in the next cell. The values are for one frozen structure, whose spin can be gathered on fewer atoms than ESR finds. A real centre that hops or tunnels between like distortions shows their average, and one on another of the host's sites may differ.", "approximate_point_group": "C3v", "shells": [{"nucleus": "¹⁰⁷Ag", "count": 1, "role": "the defect's own", "place_Å": "0.00 0.00 0.00", "from_the_nearest_atom_with_the_most_spin_Å": 2.46, "neighbours": "4 P at 2.41 to 2.46 Å", "spin_on_each_atom": {"HSE06": 0.273, "DD-PBE0": 0.26, "r²SCAN": 0.261, "PBEsol": 0.231, "PBEsol on the mesh": 0.232}, "spin_in_its_sphere_in_HSE06": {"s": -0.006, "p": 0.028, "d": 0.161, "f": 0.001}, "isotropic_a_MHz": {"HSE06": 35.6, "DD-PBE0": 24.6, "r²SCAN": 26.5, "PBEsol": 11.6, "PBEsol on the mesh": 11.5}, "core's_part_of_a_in_HSE06_MHz": 3.84, "axial_b_MHz": {"PBEsol": 5.11, "PBEsol on the mesh": 1.9}, "principal_values_in_HSE06_MHz": [49.1, 28.9, 28.9], "axis_of_b_in_HSE06": "0.58 -0.58 0.58"}, {"nucleus": "³¹P", "count": 3, "role": "the one with the most spin in HSE06", "place_Å": "1.46 -1.46 -1.33", "neighbours": "3 Ga at 2.33 to 2.36 Å and 1 Ag at 2.46 Å", "spin_on_each_atom": {"HSE06": 0.327, "DD-PBE0": 0.288, "r²SCAN": 0.288, "PBEsol": 0.237, "PBEsol on the mesh": 0.209}, "spin_in_its_sphere_in_HSE06": {"s": 0.011, "p": 0.189, "d": 0.001}, "isotropic_a_MHz": {"HSE06": 86.4, "DD-PBE0": 67.6, "r²SCAN": 96.0, "PBEsol": 60.9, "PBEsol on the mesh": 50.9}, "axial_b_MHz": {"HSE06": 56.4, "DD-PBE0": 48.5, "r²SCAN": 47.4, "PBEsol": 38.0, "PBEsol on the mesh": 31.0}, "principal_values_in_HSE06_MHz": [199, 35.1, 24.9], "axis_of_b_in_HSE06": "-0.52 0.52 0.67"}, {"nucleus": "³¹P", "count": 6, "place_Å": "1.39 -4.12 -4.05", "from_the_nearest_atom_with_the_most_spin_Å": 3.8, "neighbours": "4 Ga at 2.36 to 2.37 Å", "spin_on_each_atom": {"HSE06": 0.044, "DD-PBE0": 0.044, "r²SCAN": 0.045, "PBEsol": 0.043, "PBEsol on the mesh": 0.033}, "spin_in_its_sphere_in_HSE06": {"s": 0.002, "p": 0.027}, "isotropic_a_MHz": {"HSE06": 15.3, "DD-PBE0": 13.3, "r²SCAN": 19.9, "PBEsol": 13.8, "PBEsol on the mesh": 11.6}, "axial_b_MHz": {"HSE06": 9.0, "PBEsol": 8.37, "PBEsol on the mesh": 6.13}, "principal_values_in_HSE06_MHz": [33.3, 6.47, 6.1], "axis_of_b_in_HSE06": "-0.35 0.64 0.68"}, {"nucleus": "⁶⁹Ga", "count": 3, "place_Å": "2.79 -2.79 0.05", "from_the_nearest_atom_with_the_most_spin_Å": 2.33, "neighbours": "4 P at 2.33 to 2.36 Å", "spin_on_each_atom": {"HSE06": -0.001, "DD-PBE0": 0.001, "r²SCAN": -0.001, "PBEsol": 0.003, "PBEsol on the mesh": 0.008}, "spin_in_its_sphere_in_HSE06": {"s": -0.003, "p": -0.006, "d": 0.007}, "isotropic_a_MHz": {"HSE06": -21.7, "DD-PBE0": -17.8, "r²SCAN": -18.6, "PBEsol": -13.2, "PBEsol on the mesh": -9.18}, "axial_b_MHz": {"HSE06": -0.55, "DD-PBE0": -0.51, "r²SCAN": -0.7, "PBEsol": -0.47, "PBEsol on the mesh": -0.4}, "principal_values_in_HSE06_MHz": [-22.8, -21.3, -21.1], "axis_of_b_in_HSE06": "0.28 -0.28 0.92"}, {"nucleus": "³¹P", "count": 1, "caution": "Some of these results are doubtful; see the notes after them.", "place_Å": "-1.39 1.40 -1.39", "from_the_nearest_atom_with_the_most_spin_Å": 4.03, "neighbours": "3 Ga at 2.32 Å and 1 Ag at 2.41 Å", "spin_on_each_atom": {"HSE06": 0.028, "DD-PBE0": 0.034, "r²SCAN": 0.032, "PBEsol": 0.037, "PBEsol on the mesh": 0.116}, "spin_in_its_sphere_in_HSE06": {"s": -0.001, "p": 0.015, "d": 0.003}, "isotropic_a_MHz": {"HSE06": -14.4, "DD-PBE0": -10.4, "r²SCAN": -4.35, "PBEsol": -4.84, "PBEsol on the mesh": 18.6}, "axial_b_MHz": {"HSE06": -4.21, "DD-PBE0": -4.3, "r²SCAN": -4.32, "PBEsol": -4.11, "PBEsol on the mesh": 12.9}, "principal_values_in_HSE06_MHz": [-22.8, -10.1, -10.1], "axis_of_b_in_HSE06": "0.58 -0.58 0.58", "notes_on_the_results": {"caution": ["Between the one k-point and the mesh, PBEsol differs by over a third in this shell's largest hyperfine coupling, so every method is rough there."]}}, {"nucleus": "⁶⁹Ga", "count": 6, "place_Å": "2.75 2.69 0.02", "from_the_nearest_atom_with_the_most_spin_Å": 2.36, "neighbours": "4 P at 2.36 to 2.37 Å", "spin_on_each_atom": {"HSE06": 0.012, "DD-PBE0": 0.013, "r²SCAN": 0.011, "PBEsol": 0.015, "PBEsol on the mesh": 0.012}, "spin_in_its_sphere_in_HSE06": {"s": -0.002, "p": 0.005, "d": 0.01}, "isotropic_a_MHz": {"HSE06": -16.2, "DD-PBE0": -12.1, "r²SCAN": -12.1, "PBEsol": -5.47, "PBEsol on the mesh": -4.34}, "axial_b_MHz": {"HSE06": 2.32, "DD-PBE0": 2.24, "r²SCAN": 2.01, "PBEsol": 2.07, "PBEsol on the mesh": 1.62}, "principal_values_in_HSE06_MHz": [-19.0, -18.2, -11.6], "axis_of_b_in_HSE06": "0.63 0.61 -0.49"}, {"nucleus": "³¹P", "count": 3, "place_Å": "4.14 1.33 4.14", "from_the_nearest_atom_with_the_most_spin_Å": 3.79, "neighbours": "4 Ga at 2.35 to 2.36 Å", "spin_on_each_atom": {"HSE06": 0.025, "DD-PBE0": 0.025, "r²SCAN": 0.026, "PBEsol": 0.025, "PBEsol on the mesh": 0.028}, "spin_in_its_sphere_in_HSE06": {"s": 0.001, "p": 0.015}, "isotropic_a_MHz": {"HSE06": 8.5, "DD-PBE0": 7.44, "r²SCAN": 11.0, "PBEsol": 7.61, "PBEsol on the mesh": 7.99}, "axial_b_MHz": {"HSE06": 5.18, "DD-PBE0": 5.2, "r²SCAN": 5.14, "PBEsol": 4.92, "PBEsol on the mesh": 5.4}, "principal_values_in_HSE06_MHz": [18.9, 3.44, 3.22], "axis_of_b_in_HSE06": "0.61 0.50 0.61"}, {"nucleus": "⁶⁹Ga", "count": 3, "caution": "Some of these results are doubtful; see the notes after them.", "place_Å": "-2.72 2.72 -0.01", "from_the_nearest_atom_with_the_most_spin_Å": 4.64, "neighbours": "4 P at 2.32 to 2.37 Å", "spin_on_each_atom": {"HSE06": 0.009, "DD-PBE0": 0.009, "r²SCAN": 0.009, "PBEsol": 0.009, "PBEsol on the mesh": 0.01}, "spin_in_its_sphere_in_HSE06": {"s": 0.001, "p": 0.008, "d": 0.002}, "isotropic_a_MHz": {"HSE06": 6.17, "DD-PBE0": 5.88, "r²SCAN": 7.31, "PBEsol": 6.76, "PBEsol on the mesh": -0.74}, "axial_b_MHz": {"HSE06": 1.94, "DD-PBE0": 1.97, "r²SCAN": 2.02, "PBEsol": 1.87, "PBEsol on the mesh": 1.59}, "principal_values_in_HSE06_MHz": [10.1, 4.31, 4.15], "axis_of_b_in_HSE06": "-0.53 0.53 0.66", "notes_on_the_results": {"caution": ["Between the one k-point and the mesh, PBEsol differs by over a third in this shell's largest hyperfine coupling, so every method is rough there."]}}], "agreement_between_methods": {"about": "Each is against HSE06. The overlap is 1 − Σ|s − s′|/Σ(|s| + |s′|) over all atoms, and is 1 where their spins are the same. The counts and the mean are over the shells above that have a principal value of 5 MHz or more in HSE06, and the mean is of the changes' sizes, in the principal value whose axis lies nearest to that of HSE06's largest.", "DD-PBE0": {"overlap_of_the_atoms'_spins": 0.94, "shells_with_the_same_sign_of_a": "8 of 8", "same_strongest_shell": true, "mean_change_in_the_largest_principal_value_percent": 14}, "r²SCAN": {"overlap_of_the_atoms'_spins": 0.93, "shells_with_the_same_sign_of_a": "8 of 8", "same_strongest_shell": true, "mean_change_in_the_largest_principal_value_percent": 18}, "PBEsol": {"overlap_of_the_atoms'_spins": 0.84, "shells_with_the_same_sign_of_a": "8 of 8", "same_strongest_shell": true, "mean_change_in_the_largest_principal_value_percent": 31}}, "host_crystal": {"space_group": "F-43m", "primitive_cell_Å": ["2.7260 -2.7260 0.0000", "-2.7260 0.0000 -2.7260", "2.7260 2.7260 0.0000"], "supercell_matrix": [[-3, -6, -3], [-3, 0, 3], [-3, 0, -3]], "nearest_image_Å": 16.4}, "run_times": ["a rough start in PBEsol or PBEsol+U, an HSE06 relaxation, and the couplings in HSE06 and then in the three other methods, and in PBEsol on a mesh, in VASP (216 atoms): 16,920 s on 32 vCPUs (Intel Xeon).", "a rough start in PBEsol or PBEsol+U and an HSE06 relaxation of the other state, in VASP (216 atoms): 39,672 s on 32 vCPUs (Intel Xeon)."]}